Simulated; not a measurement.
{"material": "amorphous SiO₂/largely crystalline HfO₂ with an oxide layer of 75% Zr and 25% Hg", "family": "dipole layers between amorphous silica and largely crystalline hafnia", "design": {"dopant": "Zr", "codopant": "Hg", "share": 25}, "added_cations_1e14_per_cm2": {"Hg": 1.81, "Zr": 5.44}, "method": "Learned potentials made this structure. NEP89 quenched the two films, and PET-MAD relaxed them, and then, with every mass set to 25 u, melted the middle of the stack at 5000 K, held it at 3200 K for 4.5 ps, cooled it to 1400 K in 9 ps and then to 100 K, and relaxed it. r²SCAN at 500 eV (PAW, Γ point, dipole correction) then relaxed it for up to 12 steps, towards 0.12 eV/Å. Atoms tagged 0 stayed where the potentials put them, and those tagged 2 moved as one body. The undoped stacks' and crystalline oxides' values were calculated beforehand in the DFT code, with the same PAW files. A threshold shift is the vacuum step of a blank, which is the same stack with a layer of HfO₂, less this stack's.", "check_against_measurements": "This method missed its check: for six elements, differences between mean shifts were 0.32 V off, where 0.25 was allowed and predicting no change gives 0.44. That supports a large change's direction, and not its size. The other quantities are unchecked. No measured shift was compared for Hg. No measured shift was compared for Zr.", "limits": "There is no silicon channel, gate metal or fixed charge, and the layer was put at the interface by hand. The potentials have no explicit long-range electrostatics. PET-MAD's energies favour large dipoles more than r²SCAN's do, so it probably exaggerates differences between layers. The slab's free faces can set its gap. The melt's height is fixed by an assumed volume for each oxide, which the added thickness mostly repeats.", "note": "This is one small glass. Its step scatters from glass to glass by 0.6 to 1.2 V, depending on the layer, so only the mean of many is a prediction. A state's shares are as the DFT code divides it among the atoms, and another division would give other shares.", "zero_of_the_shifts": "The blank only adds HfO₂ to HfO₂, which should shift nothing, yet its vacuum step lies 0.26 ± 0.05 V from that of the stack with no layer, for an unknown cause. So the zero of these shifts is unsure by about that much, and those from the blank were mostly more negative than the measured ones.", "threshold_shift_of_all_cells_V": {"mean": -0.465, "standard_error": 0.078, "cells": 104, "mean_from_the_stack_with_no_layer": -0.166}, "r2SCAN": {"vacuum_step_hafnia_less_silica_eV": -1.357, "slab_gap_eV": 1.351, "highest_filled_state_shares": {"Si": 0.0, "O": 0.95, "Hf": 0.05, "Zr": 0.0, "Hg": 0.0}, "lowest_empty_state_shares": {"Si": 0.01, "O": 0.48, "Hf": 0.02, "Zr": 0.01, "Hg": 0.48}, "threshold_shift_V": -0.664, "largest_force_left_eV_per_angstrom": 0.676, "dopants": {"Hg": {"effective_coordination_number": 2.39, "oxygen_bond_angstrom": 2.163, "share_of_its_oxygens_on_Si": 0.6, "share_of_its_oxygens_on_Hf": 0.6}, "Zr": {"effective_coordination_number": 4.38, "oxygen_bond_angstrom": 2.02, "share_of_its_oxygens_on_Si": 0.45, "share_of_its_oxygens_on_Hf": 0.55}}, "Si_O_Si_bridges": 38, "oxygens_on_one_Si": 20, "O_O_bonds": 0}, "structure_from_the_learned_potentials": {"cell_angstrom": [10.5, 10.5, 29.0], "elements": "Si O O Si O O Si O O O O O O O O O O O Si Si O Si O O O O Si Si O O Si O O Si Si O Si O Si Si O O O O Si Si O O O O O O O Si Si O O O Si Si Si O O Si O O O Si O O O Si O Hf Hf O Hf O O O Hf O O Hf O O O O O O Hf Hf Hf O O O O Hf O Hf Hf O O Hf Hf O O Hf O Hf Hf O Hf O Hf O Hf O O O O O Hf O O Hf O O O Hf O O O O O O O O O O O Hf O Hf O Zr Zr O O O O O O Zr Zr Zr Hg O O O Hg O O O O Zr", "tags": "1101100101110010011011110110010001000101000001111001001000110110100010101112221221122122211212112222111212211222211211112211221211212112212211121111111111111111111111", "positions_angstrom": [[4.08, 9.99, 11.438], [3.57, 6.802, 9.64], [6.627, 9.704, 5.34], [1.679, 1.356, 11.991], [7.528, 2.632, 12.242], [6.718, 4.893, 7.534], [4.509, 2.993, 8.247], [5.888, 2.902, 9.094], [7.6, 8.615, 7.632], [2.65, 0.084, 11.825], [6.334, 6.234, 17.896], [8.989, 7.901, 9.615], [5.556, 5.339, 5.196], [1.045, 4.351, 5.857], [6.617, 8.304, 10.339], [8.348, 3.036, 8.197], [1.243, 9.675, 5.471], [7.587, 4.657, 10.105], [3.682, 6.942, 11.253], [0.204, 8.68, 6.247], [5.234, 0.362, 12.174], [10.355, 9.677, 12.077], [5.059, 3.627, 13.115], [2.82, 8.482, 14.646], [4.457, 6.346, 7.316], [8.788, 9.275, 12.34], [8.189, 3.508, 14.999], [7.862, 9.688, 6.417], [9.864, 2.401, 6.16], [1.462, 4.7, 10.192], [4.021, 10.445, 8.356], [7.293, 3.114, 5.749], [2.915, 6.08, 5.223], [0.832, 3.26, 9.832], [3.371, 5.82, 8.379], [4.822, 3.277, 6.667], [7.117, 3.914, 8.777], [9.889, 3.201, 10.551], [1.555, 5.878, 6.113], [1.015, 6.044, 10.971], [3.652, 4.265, 8.796], [3.831, 10.454, 5.236], [1.917, 5.953, 7.694], [3.85, 1.557, 8.446], [6.113, 4.17, 6.195], [3.495, 4.106, 19.0], [0.905, 7.181, 9.82], [0.429, 9.423, 15.454], [10.146, 5.792, 11.749], [1.891, 1.73, 6.089], [5.171, 9.845, 7.375], [2.608, 2.775, 19.168], [8.015, 0.734, 6.905], [0.844, 2.901, 6.593], [1.199, 8.371, 14.503], [9.223, 9.119, 5.739], [2.683, 10.059, 7.521], [0.941, 3.118, 8.207], [0.011, 8.422, 9.386], [7.694, 8.832, 9.245], [2.395, 0.167, 6.034], [4.026, 8.426, 11.802], [0.239, 9.593, 10.483], [8.362, 2.306, 6.726], [4.258, 9.947, 9.828], [4.749, 7.971, 5.317], [0.517, 7.113, 5.855], [4.431, 6.442, 5.702], [0.764, 8.688, 12.958], [0.293, 8.938, 7.854], [1.694, 2.086, 10.543], [5.069, 9.499, 5.776], [10.008, 9.198, 18.091], [8.738, 4.355, 11.74], [0.138, 0.31, 16.844], [3.725, 9.102, 21.984], [4.842, 7.353, 22.273], [6.207, 0.35, 23.745], [0.007, 7.32, 20.127], [3.724, 5.607, 21.985], [4.84, 0.352, 22.27], [0.641, 6.876, 14.864], [1.906, 4.26, 15.284], [7.506, 9.096, 23.374], [3.725, 2.104, 21.983], [8.317, 4.998, 19.31], [8.975, 5.599, 21.985], [6.252, 2.096, 21.787], [8.65, 0.346, 23.796], [9.047, 3.786, 16.36], [8.277, 10.03, 18.83], [2.257, 9.1, 23.378], [8.599, 3.298, 18.369], [3.401, 3.854, 23.797], [1.525, 1.413, 15.887], [4.934, 1.401, 17.732], [8.65, 3.845, 23.794], [4.84, 3.855, 22.271], [8.655, 7.348, 23.802], [7.502, 2.095, 23.371], [6.364, 0.832, 16.462], [7.887, 8.161, 19.53], [2.594, 5.366, 19.423], [2.254, 2.102, 23.373], [4.641, 8.964, 19.009], [0.958, 3.853, 23.747], [8.977, 9.096, 21.984], [0.894, 9.114, 19.602], [3.985, 4.249, 17.464], [10.094, 7.348, 22.276], [10.09, 3.847, 22.271], [1.006, 9.091, 21.793], [7.505, 5.597, 23.374], [10.13, 0.258, 20.212], [7.005, 6.474, 19.722], [3.406, 7.355, 23.804], [0.932, 1.888, 19.578], [6.055, 7.772, 13.603], [2.276, 2.268, 13.163], [4.836, 0.288, 20.16], [6.253, 9.094, 21.789], [6.213, 7.348, 23.747], [5.691, 4.883, 16.735], [2.727, 8.625, 19.328], [6.208, 3.851, 23.745], [2.254, 5.603, 23.377], [4.468, 8.354, 17.146], [1.002, 2.096, 21.789], [4.836, 3.783, 19.969], [4.684, 8.274, 15.233], [6.253, 5.598, 21.789], [8.483, 0.433, 16.933], [1.003, 5.596, 21.791], [0.288, 5.431, 17.538], [4.813, 1.955, 15.152], [3.401, 0.354, 23.795], [8.974, 2.095, 21.981], [1.484, 0.282, 18.442], [0.963, 7.347, 23.752], [0.959, 0.352, 23.746], [10.238, 2.124, 18.017], [5.7, 1.929, 19.411], [5.157, 7.383, 20.122], [10.091, 0.347, 22.272], [5.79, 9.976, 15.205], [2.8, 2.517, 15.047], [7.349, 7.865, 12.15], [8.024, 10.397, 9.405], [4.862, 6.016, 11.773], [7.482, 2.03, 14.883], [10.389, 3.699, 20.083], [4.871, 6.13, 15.248], [9.283, 4.058, 13.916], [0.626, 5.531, 19.469], [5.864, 1.907, 13.393], [0.223, 5.1, 15.575], [8.358, 7.718, 15.935], [0.202, 0.747, 12.4], [7.709, 1.608, 19.343], [6.43, 9.916, 18.097], [7.857, 1.231, 10.829], [7.546, 5.896, 12.55], [6.912, 4.544, 15.033], [2.268, 6.471, 11.906], [6.722, 3.281, 17.592], [5.715, 5.512, 13.472]]}, "structure_after_r2SCAN": {"cell_angstrom": [10.5, 10.5, 29.0], "elements": "Si O O Si O O Si O O O O O O O O O O O Si Si O Si O O O O Si Si O O Si O O Si Si O Si O Si Si O O O O Si Si O O O O O O O Si Si O O O Si Si Si O O Si O O O Si O O O Si O Hf Hf O Hf O O O Hf O O Hf O O O O O O Hf Hf Hf O O O O Hf O Hf Hf O O Hf Hf O O Hf O Hf Hf O Hf O Hf O Hf O O O O O Hf O O Hf O O O Hf O O O O O O O O O O O Hf O Hf O Zr Zr O O O O O O Zr Zr Zr Hg O O O Hg O O O O Zr", "tags": "1101100101110010011011110110010001000101000001111001001000110110100010101112221221122122211212112222111212211222211211112211221211212112212211121111111111111111111111", "positions_angstrom": [[4.052, 9.955, 11.431], [3.572, 6.81, 9.639], [6.627, 9.704, 5.34], [1.645, 1.285, 12.008], [7.374, 2.709, 12.169], [6.718, 4.893, 7.534], [4.509, 2.993, 8.247], [5.886, 2.911, 9.108], [7.6, 8.615, 7.632], [2.617, 0.007, 11.858], [6.295, 5.975, 17.78], [8.958, 7.864, 9.62], [5.556, 5.339, 5.196], [1.045, 4.351, 5.857], [6.574, 8.278, 10.289], [8.348, 3.036, 8.197], [1.243, 9.675, 5.471], [7.608, 4.684, 10.082], [3.723, 6.926, 11.241], [0.204, 8.68, 6.247], [5.203, 0.352, 12.144], [10.326, 9.586, 12.048], [4.82, 3.602, 13.179], [2.673, 8.136, 14.633], [4.457, 6.346, 7.316], [8.778, 9.134, 12.475], [8.193, 3.305, 14.868], [7.862, 9.688, 6.417], [9.864, 2.401, 6.16], [1.477, 4.637, 10.221], [4.021, 10.445, 8.356], [7.293, 3.114, 5.749], [2.915, 6.08, 5.223], [0.844, 3.204, 9.828], [3.371, 5.82, 8.379], [4.822, 3.277, 6.667], [7.117, 3.914, 8.777], [9.888, 3.128, 10.524], [1.555, 5.878, 6.113], [1.047, 5.998, 10.971], [3.652, 4.265, 8.796], [3.831, 10.454, 5.236], [1.917, 5.953, 7.694], [3.85, 1.557, 8.446], [6.113, 4.17, 6.195], [3.472, 3.934, 18.775], [0.891, 7.152, 9.838], [0.432, 9.522, 15.152], [10.181, 5.752, 11.764], [1.891, 1.73, 6.089], [5.171, 9.845, 7.375], [2.415, 2.746, 19.014], [8.015, 0.734, 6.905], [0.844, 2.901, 6.593], [1.092, 8.232, 14.375], [9.223, 9.119, 5.739], [2.683, 10.059, 7.521], [0.941, 3.118, 8.207], [-0.012, 8.377, 9.364], [7.68, 8.822, 9.23], [2.395, 0.167, 6.034], [4.073, 8.398, 11.858], [0.154, 9.568, 10.457], [8.362, 2.306, 6.726], [4.212, 9.91, 9.828], [4.749, 7.971, 5.317], [0.517, 7.113, 5.855], [4.431, 6.442, 5.702], [0.772, 8.514, 12.802], [0.293, 8.938, 7.854], [1.672, 2.009, 10.558], [5.069, 9.499, 5.776], [10.101, 9.052, 17.868], [8.778, 4.308, 11.685], [0.406, 0.272, 16.808], [3.678, 8.89, 21.838], [4.795, 7.142, 22.127], [6.16, 0.139, 23.599], [0.025, 7.094, 19.946], [3.676, 5.396, 21.838], [4.793, 0.141, 22.124], [0.144, 6.972, 14.868], [1.804, 4.354, 15.125], [7.458, 8.884, 23.228], [3.678, 1.893, 21.836], [8.056, 4.643, 19.297], [8.928, 5.388, 21.839], [6.204, 1.885, 21.641], [8.602, 0.135, 23.649], [9.048, 3.575, 16.233], [8.326, 9.744, 18.66], [2.21, 8.889, 23.231], [8.554, 3.095, 18.24], [3.354, 3.643, 23.651], [1.732, 1.438, 15.892], [4.839, 1.209, 17.682], [8.602, 3.633, 23.648], [4.792, 3.644, 22.124], [8.607, 7.137, 23.655], [7.455, 1.884, 23.225], [6.234, 0.712, 16.381], [7.919, 7.937, 19.352], [2.696, 5.298, 19.151], [2.207, 1.891, 23.226], [4.643, 8.787, 18.895], [0.911, 3.641, 23.6], [8.929, 8.884, 21.838], [0.897, 8.892, 19.478], [3.931, 3.96, 17.203], [10.046, 7.136, 22.13], [10.042, 3.636, 22.125], [0.958, 8.88, 21.647], [7.458, 5.386, 23.228], [10.076, 0.029, 20.047], [6.957, 6.273, 19.617], [3.359, 7.143, 23.657], [0.861, 1.724, 19.529], [6.207, 7.648, 13.674], [2.234, 2.203, 13.183], [4.801, 0.078, 20.034], [6.206, 8.883, 21.643], [6.166, 7.137, 23.601], [5.688, 4.649, 16.598], [2.72, 8.442, 19.159], [6.161, 3.64, 23.599], [2.207, 5.392, 23.23], [4.438, 8.175, 17.024], [0.954, 1.885, 21.643], [4.776, 3.557, 19.75], [4.598, 8.078, 15.144], [6.205, 5.386, 21.642], [8.493, 0.067, 16.586], [0.955, 5.385, 21.645], [0.168, 5.232, 17.466], [4.821, 1.834, 15.103], [3.353, 0.142, 23.649], [8.927, 1.884, 21.835], [1.585, 0.165, 18.412], [0.916, 7.136, 23.606], [0.912, 0.141, 23.6], [10.149, 1.82, 17.89], [5.696, 1.701, 19.329], [5.129, 7.18, 19.958], [10.043, 0.135, 22.125], [5.736, 9.788, 15.144], [2.882, 2.652, 14.991], [7.314, 7.726, 12.046], [8.02, 10.372, 9.448], [4.984, 6.068, 11.717], [7.46, 1.845, 14.737], [10.307, 3.517, 19.901], [4.869, 5.972, 15.157], [9.293, 3.898, 13.818], [0.736, 5.326, 19.369], [5.784, 1.914, 13.314], [0.085, 5.028, 15.499], [8.57, 9.03, 15.063], [0.18, 0.638, 12.435], [7.702, 1.355, 19.092], [6.453, 9.734, 17.942], [7.734, 1.268, 10.782], [7.577, 5.812, 12.523], [6.934, 4.368, 14.899], [2.328, 6.41, 11.894], [6.712, 3.01, 17.352], [5.735, 5.386, 13.408]]}, "run_times": ["melt and quench of 2 cells with the learned potential PET-MAD, 64 runs (166 atoms): 2,075 to 6,027 s each on 4 vCPUs (AMD EPYC, Intel Xeon).", "r²SCAN relaxation, 120 runs (166 atoms): 161 to 1,134 s each on 16 vCPUs (AMD EPYC, Intel Xeon).", "HSE06 single point, 3 runs (166 atoms): 475 to 554 s each on 16 vCPUs (AMD EPYC)."]}